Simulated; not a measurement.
{"material": "amorphous SiO₂/largely crystalline HfO₂ with an oxide layer of 50% B and 50% Mo", "family": "dipole layers between amorphous silica and largely crystalline hafnia", "design": {"dopant": "Mo", "codopant": "B", "share": 50}, "added_cations_1e14_per_cm2": {"B": 3.63, "Mo": 3.63}, "method": "Learned potentials made this structure. NEP89 quenched the two films, and PET-MAD relaxed them, and then, with every mass set to 25 u, melted the middle of the stack at 5000 K, held it at 3200 K for 4.5 ps, cooled it to 1400 K in 9 ps and then to 100 K, and relaxed it. r²SCAN at 500 eV (PAW, Γ point, dipole correction) then relaxed it for up to 12 steps, towards 0.12 eV/Å. Atoms tagged 0 stayed where the potentials put them, and those tagged 2 moved as one body. The undoped stacks' and crystalline oxides' values were calculated beforehand in the DFT code, with the same PAW files. A threshold shift is the vacuum step of a blank, which is the same stack with a layer of HfO₂, less this stack's.", "check_against_measurements": "This method missed its check: for six elements, differences between mean shifts were 0.32 V off, where 0.25 was allowed and predicting no change gives 0.44. That supports a large change's direction, and not its size. The other quantities are unchecked. No measured shift was compared for B. No measured shift was compared for Mo.", "limits": "There is no silicon channel, gate metal or fixed charge, and the layer was put at the interface by hand. The potentials have no explicit long-range electrostatics. PET-MAD's energies favour large dipoles more than r²SCAN's do, so it probably exaggerates differences between layers. The slab's free faces can set its gap. The melt's height is fixed by an assumed volume for each oxide, which the added thickness mostly repeats.", "note": "This is one small glass. Its step scatters from glass to glass by 0.6 to 1.2 V, depending on the layer, so only the mean of many is a prediction. A state's shares are as the DFT code divides it among the atoms, and another division would give other shares.", "zero_of_the_shifts": "The blank only adds HfO₂ to HfO₂, which should shift nothing, yet its vacuum step lies 0.26 ± 0.05 V from that of the stack with no layer, for an unknown cause. So the zero of these shifts is unsure by about that much, and those from the blank were mostly more negative than the measured ones. This layer's mean shift is negative from the blank and positive from the stack with no layer, so the calculation doesn't show which way it moves a threshold.", "threshold_shift_of_all_cells_V": {"mean": -0.224, "standard_error": 0.072, "cells": 122, "mean_from_the_stack_with_no_layer": 0.048}, "r2SCAN": {"vacuum_step_hafnia_less_silica_eV": -1.881, "slab_gap_eV": 2.815, "highest_filled_state_shares": {"O": 0.95, "Si": 0.0, "Hf": 0.04, "Mo": 0.0, "B": 0.0}, "lowest_empty_state_shares": {"O": 0.39, "Si": 0.0, "Hf": 0.05, "Mo": 0.56, "B": 0.0}, "threshold_shift_V": 0.023, "largest_force_left_eV_per_angstrom": 0.937, "dopants": {"B": {"effective_coordination_number": 2.98, "oxygen_bond_angstrom": 1.378, "share_of_its_oxygens_on_Si": 0.17, "share_of_its_oxygens_on_Hf": 0.83}, "Mo": {"effective_coordination_number": 4.33, "oxygen_bond_angstrom": 1.81, "share_of_its_oxygens_on_Si": 0.0, "share_of_its_oxygens_on_Hf": 0.94}}, "Si_O_Si_bridges": 46, "oxygens_on_one_Si": 4, "O_O_bonds": 0}, "structure_from_the_learned_potentials": {"cell_angstrom": [10.5, 10.5, 30.0], "elements": "O O Si O Si O O O O O Si Si O O O O O O O Si O O Si O O O O O Si O O O O Si O Si O Si O O Si O O O Si O O O Si O Si Si Si Si Si O O O O O O O O O Si Si Si Si O Si O Si Hf O O O Hf Hf O O O O O O Hf Hf O O O O O O O O O O O O O O O Hf Hf O O Hf Hf O O Hf Hf O O O Hf O O Hf Hf Hf O Hf O O O O O Hf O O Hf Hf O Hf O O O O Hf Hf O O Hf Hf O Mo O B B O O O Mo O O Mo B O O O O O O O B Mo O O O O", "tags": "00010011011110000011101100110101000001010110010010111111110011111000000011221221212122212111122122222211211112222122112211212112221121111212111211111111111111111111111111", "positions_angstrom": [[3.497, 2.172, 6.41], [4.709, 10.22, 8.737], [0.591, 2.062, 8.772], [7.316, 2.496, 9.224], [2.102, 1.363, 6.42], [1.678, 7.81, 5.312], [0.744, 1.882, 10.358], [3.432, 3.612, 11.433], [9.574, 1.588, 8.428], [8.646, 0.717, 10.681], [7.06, 3.958, 9.782], [9.611, 4.893, 11.388], [6.0, 4.062, 10.988], [1.025, 2.388, 5.755], [9.637, 4.157, 6.503], [4.038, 8.484, 5.964], [7.383, 0.137, 8.379], [5.687, 0.768, 6.57], [4.681, 8.304, 11.033], [4.628, 4.682, 11.577], [10.252, 6.096, 10.503], [10.448, 8.305, 9.045], [4.649, 1.007, 9.71], [8.506, 4.316, 10.382], [1.365, 6.654, 7.693], [8.922, 6.267, 8.124], [8.342, 7.789, 10.452], [2.347, 7.788, 9.956], [2.509, 8.99, 6.07], [8.488, 9.629, 12.534], [2.26, 10.498, 5.545], [3.332, 1.142, 10.627], [4.19, 7.248, 8.341], [8.236, 1.189, 9.247], [9.948, 6.637, 5.777], [6.011, 10.142, 7.711], [7.526, 5.428, 6.083], [3.906, 7.332, 9.972], [5.747, 3.474, 6.485], [6.776, 7.621, 12.497], [4.978, 2.168, 7.025], [6.371, 5.939, 15.843], [0.283, 3.885, 11.826], [4.911, 2.234, 8.668], [9.001, 5.64, 6.632], [8.859, 5.169, 12.811], [5.216, 6.1, 6.445], [1.629, 1.094, 7.969], [0.525, 2.299, 11.906], [0.963, 3.523, 8.132], [5.3, 8.307, 12.563], [9.449, 7.084, 9.469], [5.777, 0.835, 12.439], [3.297, 2.103, 11.954], [8.26, 8.118, 12.063], [4.151, 5.878, 10.612], [9.379, 7.415, 13.002], [1.889, 1.947, 12.707], [6.573, 4.87, 8.538], [2.074, 9.091, 7.623], [7.227, 1.383, 12.888], [5.831, 0.863, 10.81], [9.873, 1.526, 12.73], [4.532, 4.14, 16.143], [8.57, 0.698, 12.282], [6.244, 4.941, 6.931], [4.938, 7.596, 6.973], [1.471, 7.997, 8.618], [6.199, 8.6, 7.245], [1.042, 6.544, 6.094], [1.518, 5.007, 5.81], [0.704, 3.779, 6.53], [10.055, 7.247, 17.746], [2.449, 5.377, 15.178], [6.33, 6.581, 22.872], [9.83, 4.058, 22.683], [6.459, 4.348, 20.504], [8.08, 5.465, 23.165], [8.076, 9.345, 24.618], [8.04, 10.359, 20.983], [6.33, 4.056, 22.681], [5.91, 1.1, 19.5], [2.83, 6.58, 22.874], [4.467, 7.571, 13.737], [4.579, 5.466, 23.164], [1.078, 0.218, 23.15], [8.083, 6.906, 24.685], [7.851, 2.917, 20.396], [9.829, 1.337, 22.864], [3.572, 1.961, 19.155], [4.759, 7.922, 20.556], [8.644, 0.188, 15.13], [4.622, 5.536, 21.03], [4.577, 9.346, 24.622], [4.58, 6.905, 24.688], [8.265, 6.223, 17.634], [6.327, 9.309, 22.669], [4.578, 4.092, 24.634], [9.83, 6.583, 22.863], [4.577, 1.65, 24.679], [9.83, 9.312, 22.667], [6.33, 8.055, 24.255], [2.851, 1.04, 17.454], [4.386, 10.443, 21.068], [2.83, 9.306, 22.668], [8.297, 4.737, 16.152], [9.928, 3.7, 20.704], [4.282, 7.34, 16.891], [1.08, 5.006, 20.967], [1.078, 5.466, 23.163], [9.83, 8.053, 24.25], [1.08, 4.092, 24.635], [1.079, 1.649, 24.681], [10.004, 8.18, 19.438], [2.83, 8.055, 24.256], [2.829, 1.332, 22.863], [8.798, 3.401, 17.604], [4.548, 5.922, 14.836], [9.83, 2.799, 24.263], [6.329, 2.798, 24.261], [0.573, 5.376, 17.405], [7.923, 1.947, 18.617], [8.078, 4.092, 24.637], [4.829, 4.982, 13.158], [2.828, 4.056, 22.68], [5.85, 6.155, 19.231], [6.175, 3.404, 18.242], [4.578, 0.216, 23.149], [1.075, 6.904, 24.685], [6.329, 1.333, 22.867], [9.809, 10.006, 20.092], [2.448, 3.457, 20.703], [8.079, 1.65, 24.683], [2.915, 9.136, 20.563], [1.043, 2.474, 21.461], [9.254, 8.67, 16.744], [1.181, 10.147, 20.873], [1.078, 9.344, 24.621], [6.188, 9.713, 20.418], [8.079, 0.219, 23.15], [2.796, 9.831, 16.343], [4.547, 1.767, 12.937], [6.459, 7.245, 17.475], [2.829, 2.798, 24.259], [4.836, 2.928, 20.745], [2.865, 8.358, 17.434], [0.99, 3.255, 19.086], [9.134, 6.234, 13.64], [5.027, 6.615, 20.257], [2.104, 2.863, 16.593], [9.857, 1.756, 19.704], [6.975, 1.145, 16.968], [1.278, 4.365, 16.107], [6.672, 8.857, 16.158], [6.969, 3.316, 15.422], [5.658, 2.876, 16.563], [4.808, 1.906, 19.825], [0.983, 0.956, 18.22], [4.525, 1.511, 16.369], [3.353, 9.876, 18.666], [2.428, 7.704, 19.122], [6.698, 8.729, 18.822], [8.18, 5.25, 21.042], [5.482, 9.856, 12.98], [0.5, 1.984, 18.925], [7.986, 10.047, 16.532], [1.361, 7.743, 16.768], [8.773, 0.083, 18.317], [10.333, 3.889, 15.266], [9.131, 6.125, 14.983]]}, "structure_after_r2SCAN": {"cell_angstrom": [10.5, 10.5, 30.0], "elements": "O O Si O Si O O O O O Si Si O O O O O O O Si O O Si O O O O O Si O O O O Si O Si O Si O O Si O O O Si O O O Si O Si Si Si Si Si O O O O O O O O O Si Si Si Si O Si O Si Hf O O O Hf Hf O O O O O O Hf Hf O O O O O O O O O O O O O O O Hf Hf O O Hf Hf O O Hf Hf O O O Hf O O Hf Hf Hf O Hf O O O O O Hf O O Hf Hf O Hf O O O O Hf Hf O O Hf Hf O Mo O B B O O O Mo O O Mo B O O O O O O O B Mo O O O O", "tags": "00010011011110000011101100110101000001010110010010111111110011111000000011221221212122212111122122222211211112222122112211212112221121111212111211111111111111111111111111", "positions_angstrom": [[3.497, 2.172, 6.41], [4.709, 10.22, 8.737], [0.591, 2.062, 8.772], [7.382, 2.537, 9.187], [2.102, 1.363, 6.42], [1.678, 7.81, 5.312], [0.742, 1.88, 10.361], [3.224, 3.703, 11.511], [9.574, 1.588, 8.428], [8.628, 0.838, 10.715], [6.942, 3.928, 9.788], [9.476, 4.927, 11.463], [5.714, 3.822, 10.8], [1.025, 2.388, 5.755], [9.637, 4.157, 6.503], [4.038, 8.484, 5.964], [7.383, 0.137, 8.379], [5.687, 0.768, 6.57], [4.709, 8.356, 10.938], [4.527, 4.656, 11.496], [10.167, 6.054, 10.515], [10.448, 8.305, 9.045], [4.632, 1.014, 9.699], [8.19, 4.457, 10.649], [1.365, 6.654, 7.693], [8.922, 6.267, 8.124], [8.302, 7.789, 10.395], [2.34, 7.806, 9.96], [2.509, 8.99, 6.07], [8.289, 9.666, 12.413], [2.26, 10.498, 5.545], [3.304, 1.211, 10.593], [4.19, 7.248, 8.341], [8.236, 1.189, 9.247], [9.948, 6.637, 5.777], [6.011, 10.142, 7.711], [7.526, 5.428, 6.083], [3.897, 7.355, 9.947], [5.747, 3.474, 6.485], [6.739, 7.628, 12.453], [4.978, 2.168, 7.025], [6.756, 6.07, 15.359], [0.078, 3.827, 11.819], [4.911, 2.234, 8.668], [9.001, 5.64, 6.632], [8.93, 5.343, 12.968], [5.216, 6.1, 6.445], [1.629, 1.094, 7.969], [0.453, 2.268, 11.902], [0.963, 3.523, 8.132], [5.28, 8.364, 12.473], [9.438, 7.082, 9.454], [5.713, 0.882, 12.412], [3.21, 2.147, 11.927], [8.196, 8.149, 11.986], [4.127, 5.905, 10.59], [9.425, 7.606, 12.921], [1.821, 1.948, 12.716], [6.573, 4.87, 8.538], [2.074, 9.091, 7.623], [7.15, 1.443, 12.896], [5.814, 0.856, 10.79], [9.847, 1.463, 12.756], [4.756, 4.356, 16.095], [8.488, 0.735, 12.308], [6.244, 4.941, 6.931], [4.938, 7.596, 6.973], [1.471, 7.997, 8.618], [6.199, 8.6, 7.245], [1.042, 6.544, 6.094], [1.518, 5.007, 5.81], [0.704, 3.779, 6.53], [10.263, 7.193, 17.116], [2.667, 5.36, 14.777], [6.586, 6.635, 22.348], [10.086, 4.112, 22.158], [6.736, 4.405, 19.987], [8.336, 5.52, 22.64], [8.331, 9.399, 24.094], [8.308, 10.397, 20.446], [6.586, 4.111, 22.156], [6.182, 1.16, 19.098], [3.085, 6.635, 22.35], [4.391, 7.596, 13.568], [4.835, 5.521, 22.64], [1.334, 0.272, 22.626], [8.339, 6.96, 24.16], [8.163, 2.958, 19.988], [10.085, 1.392, 22.34], [3.87, 1.982, 18.608], [5.059, 7.985, 20.074], [8.733, 0.124, 14.812], [4.918, 5.6, 20.479], [4.833, 9.4, 24.098], [4.835, 6.959, 24.163], [8.564, 5.992, 17.303], [6.582, 9.363, 22.145], [4.834, 4.146, 24.109], [10.086, 6.638, 22.338], [4.833, 1.704, 24.155], [10.086, 9.366, 22.143], [6.586, 8.11, 23.731], [3.114, 1.012, 16.931], [4.615, 10.486, 20.55], [3.085, 9.361, 22.144], [8.668, 4.663, 15.729], [10.216, 3.712, 20.193], [4.574, 7.302, 16.504], [1.348, 5.03, 20.435], [1.334, 5.52, 22.639], [10.086, 8.108, 23.725], [1.336, 4.146, 24.111], [1.335, 1.704, 24.157], [10.321, 8.225, 18.784], [3.085, 8.109, 23.731], [3.084, 1.387, 22.339], [9.048, 3.302, 17.124], [4.808, 5.989, 14.641], [10.085, 2.854, 23.738], [6.585, 2.853, 23.736], [0.878, 5.34, 16.989], [8.159, 1.925, 18.262], [8.334, 4.146, 24.113], [4.979, 4.974, 13.005], [3.083, 4.111, 22.155], [6.162, 6.283, 18.691], [6.474, 3.487, 17.95], [4.833, 0.271, 22.624], [1.33, 6.959, 24.16], [6.585, 1.387, 22.342], [10.062, 9.987, 19.538], [2.718, 3.49, 20.184], [8.335, 1.704, 24.159], [3.171, 9.146, 20.062], [1.315, 2.51, 20.954], [8.75, 8.373, 16.443], [1.429, 10.147, 20.339], [1.334, 9.399, 24.097], [6.43, 9.746, 19.952], [8.335, 0.274, 22.625], [3.228, 9.813, 15.84], [4.484, 1.832, 12.877], [6.938, 7.322, 16.992], [3.085, 2.853, 23.734], [5.035, 2.968, 20.273], [3.16, 8.349, 16.972], [1.257, 3.23, 18.579], [9.415, 6.462, 13.639], [5.331, 6.694, 19.72], [2.321, 2.831, 16.123], [10.132, 1.735, 19.219], [7.05, 1.258, 16.628], [1.513, 4.335, 15.662], [6.451, 9.096, 15.72], [7.101, 3.446, 15.078], [5.855, 3.011, 16.265], [5.052, 1.943, 19.365], [1.25, 0.923, 17.733], [4.712, 1.72, 15.858], [3.577, 9.874, 18.174], [2.78, 7.667, 18.659], [6.958, 8.867, 18.304], [8.401, 5.331, 20.522], [5.409, 9.902, 12.94], [0.761, 1.963, 18.425], [7.872, 10.108, 16.172], [1.558, 7.889, 16.312], [8.997, 0.114, 17.782], [10.529, 3.86, 14.833], [9.791, 6.321, 14.958]]}, "run_times": ["melt and quench of 2 cells with the learned potential PET-MAD, 64 runs (170 atoms): 2,168 to 5,358 s each on 4 vCPUs (AMD EPYC, Intel Xeon).", "r²SCAN relaxation, 128 runs (170 atoms): 112 to 1,341 s each on 16 vCPUs (AMD EPYC, Intel Xeon).", "HSE06 single point, 4 runs (170 atoms): 652 to 922 s each on 16 vCPUs (AMD EPYC, Intel Xeon)."]}